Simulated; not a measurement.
{"formula": "BaAg3Ga2", "space_group": "Cmcm", "property": "electric field gradients and quadrupole couplings", "method": {"name": "r²SCAN", "program": "dft", "known_error": "In our tests on 74 crystals, 83 quadrupole couplings of various elements lay typically 10% from the measured ones, and within 25% four times in five, though small ones can be far off."}, "notes": ["The gradients are for atoms at rest. Vzz is the tensor's principal value of largest size. A coupling is the size of eQVzz/h, for the isotope's tabulated quadrupole moment Q (Stone, IAEA, INDC(NDS)-0833, 2021). A site's number counts its element's sites in the structure's order."], "caution": "Some of these results are doubtful; see the notes after them.", "values": {"sites": {"Ba": {"Vzz_1e21_V_per_m2": -6.01, "asymmetry": 0.64, "isotope": "137Ba", "quadrupole_coupling_size_MHz": 34.3, "highest_NQR_line_MHz": 18.3}, "Ag1": {"Vzz_1e21_V_per_m2": 6.46, "asymmetry": 0.62}, "Ag2": {"Vzz_1e21_V_per_m2": 9.29, "asymmetry": 0.69}, "Ga": {"Vzz_1e21_V_per_m2": 3.35, "asymmetry": 0.75, "Vzz_axis": "towards a neighbouring Ga", "isotope": "69Ga", "quadrupole_coupling_size_MHz": 13.9, "highest_NQR_line_MHz": 7.56}}}, "structure": {"cell": {"a": 10.995, "b": 8.822, "c": 5.512}, "sites": [["Ba", "4c", 0, 0.1758, 0.25], ["Ag", "4c", 0, 0.5649, 0.25], ["Ag", "8g", 0.196, 0.7752, 0.25], ["Ga", "8e", 0.2927, 0, 0]], "relaxed_in": "r²SCAN", "starting_structure": "a calculated one from the Alexandria database"}, "ground_state": {"method": "r²SCAN", "program": "dft", "energy_above_hull_meV_per_atom": 26, "magnetic_order": "none"}, "notes_on_the_results": {"notes": ["By Löwdin's projections, Ga's p orbital along the axis of Vzz holds 0.75 electrons, and the two across it 0.93 each on average. These counts move charge from anions to cations, so they compare only between sites with like neighbours, and to about 0.03 electron. In our tests an imbalance of under 0.2 electron followed the gradient poorly.", "At Ba, Ag1 and Ag2, a coarser mesh of k-points may change the gradient by up to a quarter, or by 0.04 × 10²¹ V/m² where it is small."]}, "run_times": {"this_property": ["r²SCAN single point with electric field gradients, 2 runs (12 atoms): 15 s (336 k-points) and 25 s (720 k-points) on 16 vCPUs (AMD EPYC).", "r²SCAN single point (12 atoms, 336 k-points): 18 s on 16 vCPUs (AMD EPYC).", "Together these used 15 vCPU-minutes."]}}